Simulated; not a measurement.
{"formula": "NbN", "space_group": "Fm-3m", "property": "dilute substitutional solute", "of": {"solute": "La", "on_the_site_of": "Nb"}, "method": {"name": "r²SCAN supercell, relaxed in a fixed cell and corrected for its strain", "program": "dft", "known_error": "In pure non-magnetic metals, plain r²SCAN missed 22 measured heats of solution by 0.13 eV on average and up to 0.5, 32 changes of volume by 0.6 Å³ and up to 3.8, with transition metals' the worst, and 18 bindings with a vacancy by 0.07 eV and up to 0.2, and all three heats at saturation were 0.3 to 0.7 eV too high; no compound was checked."}, "notes": ["One atom of La took the place of one of Nb in a supercell of 54 atoms that repeats every 9.4 Å, and the atoms were relaxed in the fixed cell.", "No site between the atoms was calculated. Each relaxation kept its starting symmetry, so a lower form with less would have been missed. Zero-point motion and the entropy of vibrations are left out.", "The remaining notes are on the crystal's structure and ground state.", "A real form can lie above another if it is made at high pressure or temperature. DFT can also misrank two forms, as r²SCAN puts rutile above anatase, and hcp Co above bcc."], "caution": "Some of these results are doubtful; see the notes after them.", "values": {"replaces": "Nb", "heat_of_solution_from_its_element_eV": -1.25, "chemical_potential_of_the_replaced_atom_for_that_heat_from_its_element_eV": -0.69, "heat_of_solution_at_saturation_eV": 0.45, "change_of_volume_Å3_per_solute_atom": 18.0, "strongest_binding_with_a_neighbouring_vacancy_that_is_not_rare_at_that_chemical_potential_eV": null}, "structure": {"cell": {"a": 4.411}, "sites": [["Nb", "4a", 0, 0, 0], ["N", "4b", 0.5, 0.5, 0.5]], "relaxed_in": "r²SCAN", "starting_structure": "a measured one from the Crystallography Open Database"}, "ground_state": {"method": "r²SCAN", "program": "dft", "energy_above_hull_meV_per_atom": 231, "magnetic_order": "none"}, "notes_on_the_results": {"notes": ["With a vacancy of N at 2.21 Å, a check fails. The crystal itself has a lower form, into which the defect lets it relax. With the atom put back, the supercell of 54 atoms relaxes to 21 meV per atom under the crystal, or 1.16 eV in all. There N has moved furthest, by 0.24 Å, and to within 0.1 Å the space group is I4mm. So any figure below for the binding energy is only as calculated, and doesn't count as a value.", "Its heat of solution on Nb is −1.25 eV, counted from double hcp La (space group P6_3/mmc), so dissolving it gives off heat. That is for the growth of the host that favours the solute most, with a chemical potential, counted from the element at 0 K, of −0.69 eV for Nb, in equilibrium with solid Nb₅N₆ from the Materials Project. At saturation the heat on Nb is 0.45 eV, with chemical potentials, counted from the elements at 0 K, of −1.70 eV for La and −0.69 eV for Nb, in equilibrium with solid Nb₂N from the Materials Project and solid La₃Nb₂N₆ from the Materials Project. The higher that is, the less dissolves there. The other elements' sites weren't calculated, and may be cheaper. The host lies 128 meV per atom above its competing phases, which set the chemical potentials. Its own atoms' are on average that much higher, and one element's may be several times that, which would shift the heats.", "Relaxing moves the nearest atoms: 6 N by 0.23 Å outwards on average. By the cell's stress and the host's bulk modulus, each atom of La would swell the crystal by 18.0 Å³, or 168% of a mean atom's volume. For the fixed cell's strain, 0.37 eV has been taken off its energy there. For so large a misfit, larger cells changed the heats by up to 0.2 eV in our tests. No moment was put on the solute.", "Its binding energy with a vacancy of N at 2.21 Å is −2.50 eV, so they repel. There the La, which is on Nb, moves 0.09 Å towards the empty site. With other neighbours it is −1.40 eV for Nb at 3.12 Å. Each is counted from the solute and the vacancy in cells of their own, with every cell corrected for its strain. A lone vacancy takes −1.14 eV on N and −0.74 eV on Nb, in the growth for which the heat of solution is given. A kind that takes over 0.3 eV more than the cheapest is rare, and its binding doesn't count.", "With a vacancy of Nb at 3.12 Å, a check fails. The crystal itself has a lower form, into which the defect lets it relax. With the atom put back, the supercell of 54 atoms relaxes to 26 meV per atom under the crystal, or 1.38 eV in all. There Nb has moved furthest, by 0.24 Å, and to within 0.1 Å the space group is Imm2. The electrons or holes that it frees crowd the bands of so small a supercell, which can make its energy far too high. That bears on no value, but does on any figure above for that site or pair.", "The remaining notes are on the crystal's structure and ground state.", "The crystal lies 231 meV per atom above another structure of this formula, one built by analogy with a form of TaN, in space group P-62m.", "Another structure of this formula, one from the Materials Project in space group P-6m2, lies 225 meV per atom below the crystal."]}, "run_times": {"this_property": ["Choice of a supercell: 3 s on 16 vCPUs (AMD EPYC).", "r²SCAN single point, 5 runs: from 5 s (2 atoms, 18×18×18 k-mesh) to 57 s (53 atoms, 6×6×6 k-mesh) on 4 vCPUs, summing to 1.8 min.", "r²SCAN single point, 10 runs: from 14 s (54 atoms, 3×3×3 k-mesh, spin-polarised) to 1.7 min (54 atoms, 6×6×6 k-mesh) on 16 vCPUs (AMD EPYC), summing to 7.4 min.", "r²SCAN relaxation in a fixed cell, 8 runs (3×3×3 k-mesh): from 10 s (54 atoms, 4 steps) to 92 s (53 atoms, 17 steps) on 16 vCPUs, summing to 4.8 min.", "r²SCAN relaxation in a fixed cell (53 atoms, 3×3×3 k-mesh, 8 steps): 3 s on one H100 GPU.", "r²SCAN relaxation in a fixed cell (54 atoms, 3×3×3 k-mesh, 4 steps): 23 s on 4 vCPUs (AMD EPYC 9R45).", "Together these used 3.4 vCPU-hours and 3 s of an H100.", "Its runs, timed or not, include those on the perfect crystal, but not any shared ones behind its elements' energies and its competing phases."]}}